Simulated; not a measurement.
{"formula": "FrGdZnPo3", "space_group": "Cmcm", "property": "relaxed structure and formation energy", "method": {"name": "r²SCAN+rVV10", "program": "our DFT code", "known_error": "On compounds with a large volume per atom in our tests, it missed measured formation enthalpies by 0.06 eV per atom and volumes by 1.7% on average."}, "notes": ["DFT took every step of the relaxation. No distortion of lower symmetry was looked for, except any that an order of spins or orbitals brings, so the crystal may be unstable against one.", "The values with spin–orbit coupling rest on a further run, with no atom moved and the spins started along c. All the others leave it out. In our tests on six compounds, our DFT code and VASP differed by 0.01 eV per atom on average in the coupling's effect on the formation energy.", "The hull is built from a list of measured and predicted phases of these elements, in the same method. Most of those were relaxed by a learned potential and then loosely by DFT, which in a few left the potential's cell as it was.", "The density takes Po's mass number as 209.", "A label such as Po1 counts that element's sites, in the structure's order.", "Our list of phases has no other structure of this formula, so none was compared.", "Nearly all the compounds of Fr and Po from which the hull is built are copies of like elements' compounds, so a missing competing phase is likelier than usual.", "Polonium and francium have no stable isotopes, so this crystal is radioactive.", "Its gap is called direct or indirect in the zone of the magnetic cell, which is twice as large as the crystal's primitive cell and folds its bands.", "Its band edges weren't searched for again with spin–orbit coupling, so its gap with that may be too wide. Its two gaps alone don't show whether spin–orbit coupling has inverted the bands.", "Without spin–orbit coupling, the gap in r²SCAN+rVV10 of a compound of Pb, Bi or Po can be far wider than the real one, as it is in PbTe and Bi₂Te₃.", "With spin–orbit coupling a gap in r²SCAN+rVV10 is usually too narrow, unless the bands are inverted, so it needn't be nearer the real one than the gap without.", "r²SCAN+rVV10 can choose the wrong magnetic order, or give one to a crystal that really has none."], "values": {"formation_energy_eV_per_atom": -1.024, "energy_above_hull_meV_per_atom": 0, "band_gap_eV": 1.23, "gap_is_direct": true, "least_direct_gap_eV": 1.23, "density_g_per_cm3": 7.62, "volume_Å3_per_atom": 38.96, "magnetic_order": "antiferromagnetic", "kind_of_order_is_decided_in_this_method": true, "net_moment_μB_per_formula_unit": 0.0, "formation_energy_with_spin_orbit_eV_per_atom": -0.932, "band_gap_with_spin_orbit_eV": 0.57, "dimensions_of_bonding": 3, "is_polar": false, "nearest_neighbours_Å": {"Zn–Po": 2.73, "Gd–Po": 3.16, "Fr–Po": 3.94}, "neighbours": {"Fr": "8 Po (2 at 3.94, 4 at 3.95 and 2 at 4.22 Å), 2 Zn at 4.35 Å and 2 Fr at 4.51 Å", "Gd": "6 Po (2 at 3.16 and 4 at 3.19 Å) [octahedron]", "Zn": "4 Po (2 at 2.73 and 2 at 2.84 Å) [tetrahedron, angles 105 to 116°]", "Po1": "2 Zn at 2.84 Å (105° apart), 2 Gd at 3.16 Å and 2 Fr at 3.94 Å", "Po2": "1 Zn at 2.73 Å, 2 Gd at 3.19 Å and 3 Fr (2 at 3.95 and 1 at 4.22 Å)"}, "shortest_distances_of_other_pairs_Å": {"Gd–Zn": 3.81}, "lowest_mixture_of_other_formulas": [{"formula": "FrGdPo2", "space_group": "P6_3/mmc", "share_of_atoms": 0.667, "formation_energy_eV_per_atom": -1.341, "structure_is_by_analogy": true}, {"formula": "ZnPo", "space_group": "F-43m", "share_of_atoms": 0.333, "formation_energy_eV_per_atom": -0.272}], "energy_above_that_mixture_meV_per_atom": -40}, "structure": {"cell": {"a": 4.507, "b": 17.344, "c": 11.96}, "sites": [["Fr", "4c", 0, 0.2551, 0.25], ["Gd", "4a", 0, 0, 0], ["Zn", "4c", 0, 0.5408, 0.25], ["Po", "4c", 0, 0.9412, 0.25], ["Po", "8f", 0, 0.3758, 0.5561]], "relaxed_in": "r²SCAN+rVV10", "before_relaxation": {"source": "a guess, made by putting other elements into another crystal's structure, with its cell estimated from like compounds, by learned potentials and a fit to DFT's volumes", "space_group": "Cmcm", "cell": {"a": 4.609, "b": 17.647, "c": 12.187}, "sites": [["Fr", "4c", 0, 0.2565, 0.25], ["Gd", "4a", 0, 0, 0], ["Zn", "4c", 0, 0.5383, 0.25], ["Po", "4c", 0, 0.9431, 0.25], ["Po", "8f", 0, 0.3798, 0.5605]]}}, "notes_on_the_results": {"notes": ["The formation energy is relative to bcc Fr (a calculated form, as the solid has never been made), ferromagnetic hcp Gd, hcp Zn and simple cubic Po.", "The relaxed crystal is itself among the listed phases, one built by analogy with a form of CsGdZnTe₃."]}, "run_times": {"relaxation_and_ground_state": ["Our DFT code, r²SCAN+rVV10 single point, 5 runs (12 atoms, 24 k-points, spin-polarised): from 2.2 min to 5.0 min (both of those: light settings) on 4 vCPUs (Intel Xeon), summing to 20 min.", "Our DFT code, r²SCAN+rVV10 single point, 7 runs (24 atoms, 12 k-points, spin-polarised, light settings): 40 to 69 s each on 16 vCPUs (Intel Xeon), summing to 7.0 min.", "Our DFT code, r²SCAN+rVV10 single point (24 atoms, 48 k-points, spin-polarised): 12 min on 32 vCPUs (Intel Xeon).", "Our DFT code, r²SCAN+rVV10 relaxation, 3 runs (spin-polarised): from 2.8 min (12 atoms, 96 k-points, 3 steps) to 14 min (24 atoms, 48 k-points, 3 steps) on 16 vCPUs (Intel Xeon), summing to 22 min.", "Our DFT code, r²SCAN+rVV10 relaxation (24 atoms, 48 k-points, spin-polarised, 3 steps): 31 min on 32 vCPUs (Intel Xeon).", "Our DFT code, r²SCAN+rVV10 single point with band energies, 3 runs (24 atoms, spin-polarised): from 2.8 min (8 k-points, bands at 8 k-points) to 9.6 min (48 k-points, bands at 11 k-points) on 16 vCPUs (Intel Xeon), summing to 21 min.", "Our DFT code, r²SCAN+rVV10+SOC single point with band energies (24 atoms, 8 k-points, bands at 8 k-points): 26 min on 16 vCPUs (Intel Xeon).", "Together these used 44 vCPU-hours."]}}